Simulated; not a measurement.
{"formula": "ZrGa2Al", "space_group": "P4/mmm", "property": "orbital make-up of the electronic states", "method": {"name": "r²SCAN, with Löwdin's projections of the states", "program": "our DFT code", "known_error": "In our tests on 61 crystals, our DFT code and VASP agreed within 0.05 eV on a centre and 1 point on a share nine times in ten, but another choice of orbitals often changes a share by 10 to 60% of itself, and typically moves a centre by 0.1 eV, or by 0.3 for an early metal's d and 0.7 for a metal's p."}, "notes": ["Our DFT code projects the states on free atoms' orbitals, made orthogonal by Löwdin's method, and our own script averages over energy, so counts and shares are approximate.", "A shell's centre is the mean energy of the middle 80% of its filled states, over all its element's atoms, and its marks are the means around their 10% and 90% points. Its count includes its share of the bonds, so a formally empty shell has one too.", "Energies are from the Fermi level, and states are counted down to −17 eV. A shell may have gaps between its marks, so its centre is a mean and needn't be a level. Weight in a distant band can pull a mark far out, and the centre too.", "Densities of states are of both spins, and are converged to about 5%, except beside narrow peaks and in dips. Those at the Fermi level are averaged over about 0.1 eV, so beside a steep edge they take in its tail.", "The rest of the states lies in shells that aren't named, such as most elements' outer s, or in no orbital, as between the atoms. Most metals' empty p shells aren't projected on, so their neighbours' counts and shares take in part of that weight."], "caution": "The crystal's structure or ground state is in some doubt; see the notes after the results.", "values": {"filled_shells": {"Zr 4d": {"electrons_per_atom": 3.4, "centre_eV": -2.95, "lower_mark_eV": -6.6, "upper_mark_eV": -0.7}, "Ga 4s": {"electrons_per_atom": 1.1, "centre_eV": -7.05, "lower_mark_eV": -10.2, "upper_mark_eV": -2.3}, "Ga 4p": {"electrons_per_atom": 2.1, "centre_eV": -4.15, "lower_mark_eV": -8.6, "upper_mark_eV": -1.4}, "Al 3p": {"electrons_per_atom": 1.9, "centre_eV": -4.43, "lower_mark_eV": -9.2, "upper_mark_eV": -1.3}}, "states_at_the_fermi_level_per_eV_per_atom": 0.4, "mean_states_per_eV_per_atom_in_ranges_from_the_fermi_level": {"−1.5 to 0 eV": 0.28, "−0.3 to 0 eV": 0.37, "0 to 0.3 eV": 0.53, "0 to 1.5 eV": 0.51}, "shares_at_the_fermi_level_percent": {"Zr 4d": 41, "Ga 4p": 25, "Ga 4s": 13, "Al 3p": 11, "the rest": 10}, "states_at_the_fermi_level_per_eV_per_atom_of_its_element": {"Zr 4d": 0.66, "Ga 4s": 0.11, "Ga 4p": 0.2, "Al 3p": 0.18}}, "structure": {"cell": {"a": 4.122, "c": 4.005}, "sites": [["Zr", "1a", 0, 0, 0], ["Ga", "2e", 0, 0.5, 0.5], ["Al", "1c", 0.5, 0.5, 0]], "relaxed_in": "r²SCAN", "starting_structure": "a calculated one from the Alexandria database"}, "ground_state": {"method": "r²SCAN", "program": "our DFT code", "energy_above_hull_meV_per_atom": 75, "magnetic_order": "none"}, "notes_on_the_results": {"notes": ["Within 1.5 eV of the Fermi level the density of states, per eV and atom and averaged over about 0.1 eV, is highest (0.87) at the upper end of that range. Within 1.5 eV of the Fermi level it is lowest (0.23) at −0.50 eV.", "The remaining notes are on the crystal's structure and ground state.", "The crystal lies 75 meV per atom above another structure of this formula, one from our own calculations in space group I4/mmm."]}, "run_times": {"this_property": ["Our DFT code, r²SCAN single point with density of states (4 atoms, 9×9×9 k-mesh, 16×16×16 k-mesh for the density of states): 28 s on 4 vCPUs (Intel Xeon)."]}}